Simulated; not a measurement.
{"formula": "Ca2Pt2As", "space_group": "Immm", "property": "Bader charges", "method": {"name": "r²SCAN, with Bader's analysis of the density", "program": "our DFT code", "known_error": "In our tests on over 100 crystals, our DFT code's and VASP's mean charges of an element differed by 0.01 e in the median, and by about 0.3 e at most, in perchlorates, where our DFT code's match a calculation with all the electrons."}, "notes": ["A Bader charge is not an oxidation state: in a salt it's usually smaller, and in an alloy it also counts how the atoms share the space.", "Our own script averages the atoms' charges, and gives any maximum of the density on a bond between two like atoms of a non-metal or metalloid to those atoms.", "Electrons between the atoms, as in an electride, count as an atom's unless the density has a maximum there.", "The values leave out spin–orbit coupling."], "values": {"mean_charges_e": {"Ca": 1.41, "Pt": -1.11, "As": -0.61}, "mean_basin_volumes_Å3": {"Ca": 13.4, "Pt": 26.3, "As": 24.8}}, "structure": {"cell": {"a": 4.388, "b": 5.517, "c": 8.612}, "sites": [["Ca", "4i", 0, 0, 0.3056], ["Pt", "4g", 0, 0.2571, 0], ["As", "2b", 0, 0.5, 0.5]], "relaxed_in": "r²SCAN", "starting_structure": "a calculated one from the Alexandria database"}, "ground_state": {"method": "r²SCAN", "program": "our DFT code", "energy_above_hull_meV_per_atom": 79, "magnetic_order": "none"}, "run_times": {"this_property": ["Our DFT code, r²SCAN single point with Bader charges (5 atoms, 864 k-points): 14 s on 4 vCPUs (AMD EPYC)."]}}